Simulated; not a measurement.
{"step": "NH2NH* → NH2* + NH*", "face": "Ir(211)", "about": "Part of a network of reactions for the thermal atomic layer deposition of Ir on itself. The slab was cut from the crystal at rev-vdW-DF2's lattice (a = 3.859 Å), and is 8.5 Å thick, with its lowest 50% of atoms held. It has (111) terraces three atoms wide, between (100) steps. In rev-vdW-DF2's tests of this slab with Cl, CO and an adatom, a finer k-mesh than the energies' moved an energy of adsorption by up to 0.008 eV (0.4%), a wider cell (where the site was the same) by 0.009 eV (0.5%), and more held layers by 0.02 eV (1.2%), where the percentages are of those energies' mean size.", "method": "Plane-wave PAW DFT in our DFT code. rev-vdW-DF2 made the structures and vibrations, from starts that learned potentials proposed, and r²SCAN+rVV10, optB88-vdW and RPBE are single points on those structures. optB88-vdW is close kin to rev-vdW-DF2, so their agreement shows little, and RPBE has no dispersion, so it binds large fragments too weakly. A star marks what is adsorbed. Each fragment is alone in its cell on a clean face, where a film that grows is crowded and rough. Energies are electronic, with no zero-point energy unless they say so. The slab is Ir72, with its lowest 36 atoms held, in a cell of 1.09 nm² by 25 Å, with a dipole correction. Its k-mesh is 2×2 shifted for structures and 3×3 shifted for energies, which are extrapolated from a Gaussian smearing of 0.2 eV. Each energy had a search for lower electronic states. rev-vdW-DF2's also tested for a magnet, and the other methods have spin only where it found one. Wavenumbers are with the slab held still, so by the reduced mass the stretch of a bond to one of its atoms is too low, by up to about half where that atom is much the lighter. Reactants and products are each at their lowest found, and apart, from runs that aren't among those timed here. Atoms count as bonded within 1.22 times the sum of their covalent radii plus 0.1 Å, and hollows of different stacking aren't told apart.", "search": "The learned potential PET-MAD began 18 scans and 40 guesses with the bonds half made, and refined the lowest, which it also tried at 24 other places. Another learned potential climbed from 32 copies of the lowest tops. DFT tried 4 of the lowest paths, and a lower one may exist. Moves between sites and conformers are taken to be faster than the step. One calculator jumped between all these structures, which is the likely cause of any warning on its trajectory's energy.", "known_errors": ["Against 15 barriers of small molecules on Ru, Rh, Ir and NiAl, derived from measurements (three are those of functionals that match molecular beams, one of them RPBE), the mean absolute error was 0.41 eV (46% of the mean size) in rev-vdW-DF2, 0.50 (55%) in r²SCAN+rVV10, 0.35 (39%) in optB88-vdW and 0.16 (18%) in RPBE. On average rev-vdW-DF2 put the 7 from the gas 0.56 eV (77%) too low, the 5 splittings on the surface 0.29 eV (31%) too low and the 3 recombinations 0.28 eV (22%) too high. In rev-vdW-DF2, 29 differences between them of over 0.2 eV (0.87 on average) were 58% off, and 86% had the right sign. So rev-vdW-DF2 missed our pass mark (0.2 eV and 25%, with differences under 50% off and 85% right in sign). RPBE met it. Trends between faces are barely tested. No measured case had a halogen, a precursor or a large ligand, or was on Mo or a silicide.", "A random 162 steps were searched again on PET-MAD alone, about three times as hard and from another seed. In rev-vdW-DF2 its top was over 0.1 eV lower (about 14% of a typical barrier) in 24, and that much higher in 11. Only 10 of the lower ones were converged saddles that lead to the products, and those were at most 0.5 eV lower.", "As a test of the program alone, VASP made r²SCAN+rVV10 single points on the same structures for 1099 steps of smaller fragments without spin. Its barriers differed from our DFT code's by a mean 0.004 eV (0.6% of their mean size), and by at most 0.03."], "outcome": "The top is a saddle that was converged on DFT's forces, with a negative curvature along its mode. DFT relaxations from its two sides gave the structures before and after it. Those could stop at 0.05 eV/Å, so either may be a shelf and no true minimum.", "top_above_the_reactants_eV": {"rev-vdW-DF2": 0.67, "r²SCAN+rVV10": 0.8, "optB88-vdW": 0.59, "RPBE": 0.44, "range": "0.36 eV, 58% of their mean size (0.21 eV without RPBE)"}, "reaction_energy_eV": {"rev-vdW-DF2": -1.78, "r²SCAN+rVV10": -1.86, "optB88-vdW": -1.82, "RPBE": -1.93, "range": "0.15 eV, 8% of their mean size (0.08 eV without RPBE)", "signs": "agree"}, "rates": {"about": "By transition-state theory, at kT/h over the highest in free energy of the top and the two sides, with no tunnelling, diffusion or count of equivalent paths. Where two fragments meet, a constant is per site, and is to be multiplied by both coverages. The adsorbate's atoms vibrate harmonically on a rigid slab, with imaginary modes and those under 50 cm⁻¹ raised to that, which understates the entropy of what is loosely bound.", "°C": [200, 300, 400], "forward": {"rev-vdW-DF2_zero_point_change_to_the_top_eV": -0.16, "rev-vdW-DF2_prefactor_over_the_top_at_300_°C_per_s": "9.2e+13", "log10_rate_constant_per_s": {"rev-vdW-DF2": [8.4, 9.5, 10.3], "r²SCAN+rVV10": [7.0, 8.4, 9.3], "optB88-vdW": [9.3, 10.2, 10.9], "RPBE": [10.9, 11.5, 12.0], "range": [3.9, 3.1, 2.7], "range_without_RPBE": [2.3, 1.8, 1.6]}}, "backward": {"rev-vdW-DF2_zero_point_change_to_the_top_eV": -0.06, "rev-vdW-DF2_prefactor_over_the_top_at_300_°C_per_s": "1.6e+13", "log10_rate_constant_per_s": {"rev-vdW-DF2": [-12.4, -7.9, -4.7], "r²SCAN+rVV10": [-14.6, -9.7, -6.2], "optB88-vdW": [-11.9, -7.5, -4.3], "RPBE": [-11.5, -7.1, -4.0], "range": [3.1, 2.6, 2.2], "range_without_RPBE": [2.7, 2.2, 1.9]}}}, "in_rev-vdW-DF2": {"apart": {"NH2NH*": "N to 2 Ir; N to 1 Ir", "NH2*": "N to 2 Ir", "NH*": "N to 2 Ir"}, "along_the_path": {"before": {"eV_against_the_top_on_the_structures_mesh": -0.65, "parting_N1–N3_Å": 1.45, "bonded": "N to 1 Ir (×2)"}, "top": {"eV_against_the_top_on_the_structures_mesh": 0.0, "parting_N1–N3_Å": 2.09, "bonded": "N to 1 Ir (×2)"}, "after": {"eV_against_the_top_on_the_structures_mesh": -1.54, "parting_N1–N3_Å": 4.22, "bonded": "N to 2 Ir; N to 1 Ir"}}, "at_the_top": {"bonds_to_the_slab_Å": {"N1–Ir(s)": [1.83], "N3–Ir(s)": [1.98]}, "own_bonds_Å": {"N1–H2": 1.04, "N3–H4": 1.02, "N3–H5": 1.02}, "bader_charge_e": -0.39, "bader_charges_e": {"N1": -0.69, "H2": 0.38, "N3": -0.86, "H4": 0.4, "H5": 0.39}, "work_function_eV": {"clean": 5.53, "with_it": 4.87}, "d_band_centre_of_the_bonded_atoms_when_clean_eV": -1.9, "largest_move_of_a_slab_atom_Å": 0.12, "wavenumbers_cm-1": "326i 71 142 197 470 502 549 612 665 729 766 1463 3254 3365 3483", "structure_Å": "N1 0.00 0.00 1.79; H2 0.70 0.74 1.97; N3 -1.66 1.26 1.93; H4 -2.09 0.73 2.70; H5 -1.32 2.18 2.24; Ir(s) -0.15 -0.73 0.11; Ir(s) -2.30 1.02 0.07"}}, "run_times": ["a search for a fragment's poses with the learned potential PET-MAD (77 atoms): 147 s on 16 vCPUs (Intel Xeon).", "a search for a step's saddles with the learned potential PET-MAD (77 atoms): 1,515 s on 16 vCPUs (Intel Xeon).", "rev-vdW-DF2 search for a saddle and its ends in our DFT code, with the learned potential PET-MAD choosing the steps, 2 runs (77 atoms): 318 to 1,053 s each on 16 vCPUs (AMD EPYC).", "rev-vdW-DF2 relaxation of a slab in our DFT code (72 atoms): 37 s on 16 vCPUs (AMD EPYC).", "rev-vdW-DF2 single point on a slab in our DFT code, with a search for lower electronic states, 3 runs (72 to 77 atoms): 23 to 314 s each on 16 vCPUs (AMD EPYC).", "r²SCAN+rVV10 single point on a slab in our DFT code, with a search for lower electronic states, 2 runs (72 to 77 atoms): 120 to 145 s each on 16 vCPUs (AMD EPYC).", "optB88-vdW single point on a slab in our DFT code, with a search for lower electronic states, 2 runs (72 to 77 atoms): 48 to 99 s each on 16 vCPUs (AMD EPYC, Intel Xeon).", "RPBE single point on a slab in our DFT code, with a search for lower electronic states, 2 runs (72 to 77 atoms): 37 to 73 s each on 16 vCPUs (AMD EPYC, Intel Xeon).", "searches for saddles and their ends with a learned potential, and not DFT (77 atoms): 19 s on one shared H100.", "rev-vdW-DF2 force constants of an adsorbate by finite differences in our DFT code (77 atoms): 841 s on 16 vCPUs (AMD EPYC)."]}